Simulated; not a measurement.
{"material": "amorphous La₀.₉Nb₀.₁O₁.₆ on GaN", "family": "amorphous insulators on GaN and silicon carbide", "design": {"channel": "GaN", "host": "La", "guest": "Nb", "share": 0.1, "nitrogen": 0}, "what": "one periodic stack of partly crystallised La₀.₉Nb₀.₁O₁.₆ and GaN(0001), with two interfaces", "formula": "Ga120La34Nb4H18N120O70", "method": "Quenched from the melt with the learned potential PET-MAD, and partly relaxed in r²SCAN with the channel's inner planes held. The barriers use this stack's line-up, HSE06 edges for the channel, and dielectric-dependent PBE0 edges for the vibrating glass. The channel is two mirrored halves, whose backs are capped with hydrogen and face each other across a gap.", "check_against_measurements": {"summary": "Barriers for holes were compared with 18 photoemission values from three groups, mostly of simple oxides on GaN. A change of insulator within one group's values was 0.63 eV off, against 1.03 eV for predicting no change, but among the metal oxides alone it was hardly better than predicting no change. Barriers for electrons failed the same check (1.6 eV off, no better than no change), and oxynitrides, the interface's own dipole and the other properties are unchecked.", "properties": {"barrier for holes": {"bar": "missed, with an error in a change of 0.63 eV, where 0.5 was allowed and predicting no change gives 1.03", "least_change_taken_as_resolved": "0.65 eV"}}, "failed": {"barrier for electrons": "an error in a change of 1.63 eV, against a bar of 0.50 and 1.60 for predicting no change"}}, "known_limit": "Against 12 measured cases on GaN and SiC, ten of this method's conduction edges were within about 0.8 eV, as often high as low. MgO's was about 3 eV too low, and that of an oxide of Al and Ti 1.5 eV too high. So a change in the barrier for electrons between insulators was no better than predicting none.", "caveats": ["By our own rule, a cell is partly crystallised if its cations' strongest Bragg peak is over half a perfect crystal's. Glassy ones have 0.15 to 0.4 of it, and some lie between.", "The hybrid's gaps of these glasses can miss those of real films by about 2 eV either way. Silica's is 9.9 eV against a measured 8.9 (Afanas'ev and Stesmans, 2000), and MgO's barriers on GaN are 2.3 eV for holes and 0.1 for electrons, against a measured 1.2 and 2.8 (Supardan and colleagues, 2019)."], "against_photoemission": "This very pair wasn't compared. In the check's La₂O₃ on GaN, the barrier for holes is 0.97 eV below one group's measured value. This design may miss by another amount.", "quench_ps": 13.8, "partly_crystallised": true, "strongest_bragg_peak_of_the_cations": 0.513, "barriers_ev": {"electrons": 1.384, "holes": 0.558}, "r2scan_gap_at_one_k_point_ev": 2.224, "largest_force_left_ev_angstrom": 0.388, "structure_from_learned_potential": {"lattice_angstrom": [[9.567, 5.524, 0.0], [-9.567, 5.524, 0.0], [0.0, 0.0, 47.989]], "sites_fractional": [["Ga", 0.9962, 0.5025, 0.5866], ["Ga", 0.1663, 0.8348, 0.5883], ["Ga", 0.9983, 0.0032, 0.5867], ["Ga", 0.149, 0.3292, 0.5852], ["Ga", 0.3316, 0.6632, 0.5868], ["Ga", 0.3304, 0.1667, 0.5849], ["Ga", 0.4978, 0.4957, 0.5815], ["Ga", 0.6677, 0.8261, 0.5857], ["Ga", 0.4961, 0.9955, 0.5836], ["Ga", 0.6616, 0.3307, 0.5836], ["Ga", 0.8334, 0.6698, 0.5739], ["Ga", 0.8251, 0.1589, 0.5845], ["N", 0.165, 0.6679, 0.573], ["N", 0.3286, 0.9977, 0.5718], ["N", 0.1637, 0.1678, 0.5722], ["N", 0.3265, 0.4946, 0.5719], ["N", 0.5007, 0.8296, 0.5728], ["N", 0.4965, 0.3281, 0.57], ["N", 0.6629, 0.6631, 0.5685], ["N", 0.831, 0.9953, 0.5714], ["N", 0.6613, 0.1642, 0.571], ["N", 0.8288, 0.4984, 0.5711], ["N", 0.0024, 0.8374, 0.572], ["N", 0.9869, 0.3328, 0.5711], ["Ga", 0.1668, 0.6672, 0.5318], ["Ga", 0.3326, 0.9998, 0.531], ["Ga", 0.1667, 0.1675, 0.5311], ["Ga", 0.3312, 0.4992, 0.5309], ["Ga", 0.4999, 0.8323, 0.5312], ["Ga", 0.4992, 0.3319, 0.5298], ["Ga", 0.6639, 0.6668, 0.5283], ["Ga", 0.8334, 0.9993, 0.5309], ["Ga", 0.6663, 0.1659, 0.5304], ["Ga", 0.8333, 0.4968, 0.5295], ["Ga", 0.0046, 0.8379, 0.53], ["Ga", 0.9984, 0.3332, 0.5307], ["N", 0.0, 0.5, 0.5172], ["N", 0.1667, 0.8333, 0.5172], ["N", 0.0, 0.0, 0.5172], ["N", 0.1667, 0.3333, 0.5172], ["N", 0.3333, 0.6667, 0.5172], ["N", 0.3333, 0.1667, 0.5172], ["N", 0.5, 0.5, 0.5172], ["N", 0.6667, 0.8333, 0.5172], ["N", 0.5, 0.0, 0.5172], ["N", 0.6667, 0.3333, 0.5172], ["N", 0.8333, 0.6667, 0.5172], ["N", 0.8333, 0.1667, 0.5172], ["Ga", 0.0, 0.5, 0.4764], ["Ga", 0.1667, 0.8333, 0.4764], ["Ga", 0.0, 0.0, 0.4764], ["Ga", 0.1667, 0.3333, 0.4764], ["Ga", 0.3333, 0.6667, 0.4764], ["Ga", 0.3333, 0.1667, 0.4764], ["Ga", 0.5, 0.5, 0.4764], ["Ga", 0.6667, 0.8333, 0.4764], ["Ga", 0.5, 0.0, 0.4764], ["Ga", 0.6667, 0.3333, 0.4764], ["Ga", 0.8333, 0.6667, 0.4764], ["Ga", 0.8333, 0.1667, 0.4764], ["N", 0.1667, 0.6667, 0.4631], ["N", 0.3333, 1.0, 0.4631], ["N", 0.1667, 0.1667, 0.4631], ["N", 0.3333, 0.5, 0.4631], ["N", 0.5, 0.8333, 0.4631], ["N", 0.5, 0.3333, 0.4631], ["N", 0.6667, 0.6667, 0.4631], ["N", 0.8333, 1.0, 0.4631], ["N", 0.6667, 0.1667, 0.4631], ["N", 0.8333, 0.5, 0.4631], ["N", 0.0, 0.8333, 0.4631], ["N", 1.0, 0.3333, 0.4631], ["Ga", 0.1667, 0.6667, 0.4223], ["Ga", 0.3333, 1.0, 0.4223], ["Ga", 0.1667, 0.1667, 0.4223], ["Ga", 0.3333, 0.5, 0.4223], ["Ga", 0.5, 0.8333, 0.4223], ["Ga", 0.5, 0.3333, 0.4223], ["Ga", 0.6667, 0.6667, 0.4223], ["Ga", 0.8333, 1.0, 0.4223], ["Ga", 0.6667, 0.1667, 0.4223], ["Ga", 0.8333, 0.5, 0.4223], ["Ga", 0.0, 0.8333, 0.4223], ["Ga", 1.0, 0.3333, 0.4223], ["N", 0.0, 0.5, 0.409], ["N", 0.1667, 0.8333, 0.409], ["N", 0.0, 0.0, 0.409], ["N", 0.1667, 0.3333, 0.409], ["N", 0.3333, 0.6667, 0.409], ["N", 0.3333, 0.1667, 0.409], ["N", 0.5, 0.5, 0.409], ["N", 0.6667, 0.8333, 0.409], ["N", 0.5, 0.0, 0.409], ["N", 0.6667, 0.3333, 0.409], ["N", 0.8333, 0.6667, 0.409], ["N", 0.8333, 0.1667, 0.409], ["Ga", 0.0, 0.5, 0.3682], ["Ga", 0.1667, 0.8333, 0.3682], ["Ga", 0.0, 0.0, 0.3682], ["Ga", 0.1667, 0.3333, 0.3682], ["Ga", 0.3333, 0.6667, 0.3682], ["Ga", 0.3333, 0.1667, 0.3682], ["Ga", 0.5, 0.5, 0.3682], ["Ga", 0.6667, 0.8333, 0.3682], ["Ga", 0.5, 0.0, 0.3682], ["Ga", 0.6667, 0.3333, 0.3682], ["Ga", 0.8333, 0.6667, 0.3682], ["Ga", 0.8333, 0.1667, 0.3682], ["N", 0.1667, 0.6667, 0.3548], ["N", 0.3333, 1.0, 0.3548], ["N", 0.1667, 0.1667, 0.3548], ["N", 0.3333, 0.5, 0.3548], ["N", 0.5, 0.8333, 0.3548], ["N", 0.5, 0.3333, 0.3548], ["N", 0.6667, 0.6667, 0.3548], ["N", 0.8333, 1.0, 0.3548], ["N", 0.6667, 0.1667, 0.3548], ["N", 0.8333, 0.5, 0.3548], ["N", 0.0, 0.8333, 0.3548], ["N", 1.0, 0.3333, 0.3548], ["H", 0.3333, 1.0, 0.3336], ["H", 0.1667, 0.1667, 0.3336], ["H", 0.3333, 0.5, 0.3336], ["H", 0.5, 0.8333, 0.3336], ["H", 0.6667, 0.6667, 0.3336], ["H", 0.6667, 0.1667, 0.3336], ["H", 0.8333, 0.5, 0.3336], ["H", 0.0, 0.8333, 0.3336], ["H", 1.0, 0.3333, 0.3336], ["Ga", 0.9991, 0.4986, 0.009], ["Ga", 0.1618, 0.8283, 0.997], ["Ga", 0.0046, 0.998, 0.9986], ["Ga", 0.1686, 0.3442, 0.9999], ["Ga", 0.332, 0.6657, 0.9988], ["Ga", 0.3402, 0.1793, 0.9979], ["Ga", 0.5002, 0.5106, 0.0001], ["Ga", 0.6705, 0.8349, 0.009], ["Ga", 0.5055, 0.9996, 0.9972], ["Ga", 0.6723, 0.3282, 0.9992], ["Ga", 0.8321, 0.6639, 0.9994], ["Ga", 0.8342, 0.1653, 0.9991], ["N", 0.167, 0.6677, 0.0136], ["N", 0.3336, 0.0008, 0.0099], ["N", 0.1686, 0.1725, 0.0117], ["N", 0.3336, 0.5042, 0.0143], ["N", 0.5003, 0.8325, 0.0132], ["N", 0.5087, 0.3428, 0.0122], ["N", 0.6708, 0.6683, 0.015], ["N", 0.8396, 0.0015, 0.0137], ["N", 0.6674, 0.1618, 0.0135], ["N", 0.832, 0.4987, 0.0142], ["N", 0.9997, 0.8303, 0.0129], ["N", 0.9972, 0.3305, 0.0148], ["Ga", 0.1689, 0.6695, 0.0548], ["Ga", 0.3334, 0.0006, 0.0523], ["Ga", 0.1676, 0.1676, 0.0532], ["Ga", 0.3334, 0.5005, 0.0544], ["Ga", 0.498, 0.8337, 0.0547], ["Ga", 0.501, 0.3343, 0.0533], ["Ga", 0.667, 0.6646, 0.0555], ["Ga", 0.8368, 0.0025, 0.055], ["Ga", 0.6665, 0.1658, 0.0538], ["Ga", 0.8307, 0.4996, 0.0552], ["Ga", 0.0003, 0.833, 0.0535], ["Ga", 0.9998, 0.3309, 0.0554], ["N", 0.0, 0.5, 0.0675], ["N", 0.1667, 0.8333, 0.0675], ["N", 0.0, 0.0, 0.0675], ["N", 0.1667, 0.3333, 0.0675], ["N", 0.3333, 0.6667, 0.0675], ["N", 0.3333, 0.1667, 0.0675], ["N", 0.5, 0.5, 0.0675], ["N", 0.6667, 0.8333, 0.0675], ["N", 0.5, 0.0, 0.0675], ["N", 0.6667, 0.3333, 0.0675], ["N", 0.8333, 0.6667, 0.0675], ["N", 0.8333, 0.1667, 0.0675], ["Ga", 0.0, 0.5, 0.1082], ["Ga", 0.1667, 0.8333, 0.1082], ["Ga", 0.0, 0.0, 0.1082], ["Ga", 0.1667, 0.3333, 0.1082], ["Ga", 0.3333, 0.6667, 0.1082], ["Ga", 0.3333, 0.1667, 0.1082], ["Ga", 0.5, 0.5, 0.1082], ["Ga", 0.6667, 0.8333, 0.1082], ["Ga", 0.5, 0.0, 0.1082], ["Ga", 0.6667, 0.3333, 0.1082], ["Ga", 0.8333, 0.6667, 0.1082], ["Ga", 0.8333, 0.1667, 0.1082], ["N", 0.1667, 0.6667, 0.1216], ["N", 0.3333, 1.0, 0.1216], ["N", 0.1667, 0.1667, 0.1216], ["N", 0.3333, 0.5, 0.1216], ["N", 0.5, 0.8333, 0.1216], ["N", 0.5, 0.3333, 0.1216], ["N", 0.6667, 0.6667, 0.1216], ["N", 0.8333, 1.0, 0.1216], ["N", 0.6667, 0.1667, 0.1216], ["N", 0.8333, 0.5, 0.1216], ["N", 0.0, 0.8333, 0.1216], ["N", 1.0, 0.3333, 0.1216], ["Ga", 0.1667, 0.6667, 0.1624], ["Ga", 0.3333, 1.0, 0.1624], ["Ga", 0.1667, 0.1667, 0.1624], ["Ga", 0.3333, 0.5, 0.1624], ["Ga", 0.5, 0.8333, 0.1624], ["Ga", 0.5, 0.3333, 0.1624], ["Ga", 0.6667, 0.6667, 0.1624], ["Ga", 0.8333, 1.0, 0.1624], ["Ga", 0.6667, 0.1667, 0.1624], ["Ga", 0.8333, 0.5, 0.1624], ["Ga", 0.0, 0.8333, 0.1624], ["Ga", 1.0, 0.3333, 0.1624], ["N", 0.0, 0.5, 0.1757], ["N", 0.1667, 0.8333, 0.1757], ["N", 0.0, 0.0, 0.1757], ["N", 0.1667, 0.3333, 0.1757], ["N", 0.3333, 0.6667, 0.1757], ["N", 0.3333, 0.1667, 0.1757], ["N", 0.5, 0.5, 0.1757], ["N", 0.6667, 0.8333, 0.1757], ["N", 0.5, 0.0, 0.1757], ["N", 0.6667, 0.3333, 0.1757], ["N", 0.8333, 0.6667, 0.1757], ["N", 0.8333, 0.1667, 0.1757], ["Ga", 0.0, 0.5, 0.2165], ["Ga", 0.1667, 0.8333, 0.2165], ["Ga", 0.0, 0.0, 0.2165], ["Ga", 0.1667, 0.3333, 0.2165], ["Ga", 0.3333, 0.6667, 0.2165], ["Ga", 0.3333, 0.1667, 0.2165], ["Ga", 0.5, 0.5, 0.2165], ["Ga", 0.6667, 0.8333, 0.2165], ["Ga", 0.5, 0.0, 0.2165], ["Ga", 0.6667, 0.3333, 0.2165], ["Ga", 0.8333, 0.6667, 0.2165], ["Ga", 0.8333, 0.1667, 0.2165], ["N", 0.1667, 0.6667, 0.2298], ["N", 0.3333, 1.0, 0.2298], ["N", 0.1667, 0.1667, 0.2298], ["N", 0.3333, 0.5, 0.2298], ["N", 0.5, 0.8333, 0.2298], ["N", 0.5, 0.3333, 0.2298], ["N", 0.6667, 0.6667, 0.2298], ["N", 0.8333, 1.0, 0.2298], ["N", 0.6667, 0.1667, 0.2298], ["N", 0.8333, 0.5, 0.2298], ["N", 0.0, 0.8333, 0.2298], ["N", 1.0, 0.3333, 0.2298], ["H", 0.3333, 1.0, 0.2511], ["H", 0.1667, 0.1667, 0.2511], ["H", 0.3333, 0.5, 0.2511], ["H", 0.5, 0.8333, 0.2511], ["H", 0.6667, 0.6667, 0.2511], ["H", 0.6667, 0.1667, 0.2511], ["H", 0.8333, 0.5, 0.2511], ["H", 0.0, 0.8333, 0.2511], ["H", 1.0, 0.3333, 0.2511], ["O", 0.1591, 0.9399, 0.9016], ["O", 0.4688, 0.0292, 0.901], ["La", 0.8843, 0.3134, 0.6509], ["O", 0.2311, 0.2422, 0.9028], ["La", 0.9966, 0.5903, 0.8113], ["O", 0.2136, 0.2097, 0.7422], ["Nb", 0.3788, 0.311, 0.8243], ["O", 0.1238, 0.8806, 0.7753], ["O", 0.8218, 0.6583, 0.8059], ["O", 0.7592, 0.1545, 0.8745], ["O", 0.9443, 0.0945, 0.8444], ["La", 0.7855, 0.7171, 0.7121], ["O", 0.0802, 0.4299, 0.8074], ["O", 0.6509, 0.7537, 0.754], ["La", 0.5798, 0.192, 0.8635], ["Nb", 0.5463, 0.825, 0.7753], ["O", 0.484, 0.0055, 0.6228], ["La", 0.7276, 0.9338, 0.8664], ["O", 0.3719, 0.4898, 0.7275], ["La", 0.1767, 0.6681, 0.6536], ["O", 0.3885, 0.1088, 0.6737], ["O", 0.3473, 0.7764, 0.7873], ["La", 0.1036, 0.2648, 0.7841], ["O", 0.2598, 0.2638, 0.6813], ["O", 0.0067, 0.3418, 0.9089], ["O", 0.5923, 0.5486, 0.6825], ["La", 0.7309, 0.5995, 0.6406], ["O", 0.4703, 0.8383, 0.7387], ["O", 0.1535, 0.3896, 0.9636], ["La", 0.0625, 0.1963, 0.9377], ["O", 0.6863, 0.164, 0.7302], ["La", 0.8469, 0.4012, 0.7333], ["La", 0.312, 0.5869, 0.8224], ["La", 0.956, 0.8971, 0.8129], ["O", 0.9726, 0.4628, 0.6926], ["O", 0.3241, 0.6873, 0.9616], ["La", 0.1265, 0.3417, 0.7062], ["O", 0.5239, 0.4662, 0.8457], ["La", 0.5247, 0.7518, 0.9362], ["O", 0.6971, 0.8647, 0.6979], ["La", 0.808, 0.0498, 0.733], ["O", 0.0145, 0.9871, 0.9607], ["La", 0.2132, 0.7566, 0.7441], ["O", 0.678, 0.0024, 0.7815], ["O", 0.2609, 0.5299, 0.6765], ["La", 0.1478, 0.0064, 0.6576], ["O", 0.1582, 0.6148, 0.8491], ["O", 0.88, 0.7857, 0.6682], ["O", 0.1106, 0.3306, 0.6226], ["La", 0.3343, 0.9979, 0.8069], ["La", 0.9524, 0.793, 0.9298], ["La", 0.124, 0.5604, 0.9332], ["O", 0.1994, 0.1377, 0.8094], ["O", 0.7214, 0.9427, 0.9127], ["La", 0.4404, 0.3414, 0.7142], ["O", 0.5006, 0.2801, 0.8022], ["O", 0.3581, 0.1692, 0.8519], ["O", 0.8053, 0.6331, 0.9621], ["La", 0.9788, 0.3336, 0.8602], ["O", 0.5233, 0.9911, 0.9591], ["O", 0.1399, 0.8012, 0.9586], ["La", 0.3212, 0.4187, 0.6423], ["O", 0.855, 0.1551, 0.962], ["O", 0.6764, 0.4915, 0.7383], ["O", 0.164, 0.8476, 0.6268], ["La", 0.6149, 0.5521, 0.7827], ["O", 0.134, 0.8645, 0.8346], ["La", 0.2528, 0.8195, 0.8742], ["O", 0.9764, 0.2789, 0.7458], ["O", 0.6978, 0.3172, 0.9616], ["O", 0.3688, 0.2156, 0.9602], ["Nb", 0.1338, 0.0143, 0.7469], ["La", 0.8064, 0.9634, 0.6528], ["O", 0.6593, 0.3295, 0.6235], ["O", 0.4365, 0.9486, 0.842], ["O", 0.3271, 0.6475, 0.6246], ["La", 0.4858, 0.0259, 0.7068], ["O", 0.0377, 0.9121, 0.7164], ["La", 0.5989, 0.4356, 0.9411], ["O", 0.6455, 0.3582, 0.8983], ["Nb", 0.5111, 0.1609, 0.6415], ["O", 0.9834, 0.6337, 0.9043], ["O", 0.9708, 0.5196, 0.6244], ["O", 0.5259, 0.4954, 0.6189], ["La", 0.7135, 0.1574, 0.9275], ["O", 0.3316, 0.642, 0.9035], ["O", 0.7003, 0.7844, 0.6213], ["O", 0.3176, 0.0271, 0.7385], ["La", 0.7711, 0.5738, 0.8709], ["O", 0.8645, 0.8246, 0.8621], ["O", 0.6451, 0.1779, 0.6691], ["La", 0.3326, 0.0161, 0.938], ["O", 0.9246, 0.1565, 0.6863], ["O", 0.2997, 0.7936, 0.6954], ["La", 0.3809, 0.4597, 0.8878], ["O", 0.7942, 0.1241, 0.6219], ["O", 0.5118, 0.5673, 0.9637], ["La", 0.4573, 0.6834, 0.7014], ["O", 0.0096, 0.0141, 0.6249], ["O", 0.3509, 0.1788, 0.624], ["O", 0.0131, 0.5813, 0.7607], ["O", 0.6094, 0.605, 0.9049], ["O", 0.355, 0.4257, 0.7951], ["O", 0.8363, 0.4304, 0.8441], ["La", 0.1303, 0.0775, 0.8679], ["O", 0.9754, 0.0146, 0.7669], ["O", 0.5526, 0.7186, 0.8064], ["O", 0.2429, 0.3627, 0.8479]]}, "structure_after_r2scan": {"lattice_angstrom": [[9.567, 5.524, 0.0], [-9.567, 5.524, 0.0], [0.0, 0.0, 47.989]], "sites_fractional": [["Ga", 0.9985, 0.5042, 0.5871], ["Ga", 0.1685, 0.8357, 0.5886], ["Ga", 0.0009, 0.0049, 0.5866], ["Ga", 0.1518, 0.3311, 0.5855], ["Ga", 0.3332, 0.665, 0.5872], ["Ga", 0.3332, 0.1682, 0.585], ["Ga", 0.5006, 0.4975, 0.5819], ["Ga", 0.6704, 0.828, 0.5859], ["Ga", 0.4983, 0.9977, 0.5842], ["Ga", 0.6637, 0.3326, 0.5839], ["Ga", 0.8341, 0.6708, 0.5748], ["Ga", 0.8275, 0.1614, 0.5851], ["N", 0.1667, 0.669, 0.5729], ["N", 0.3309, 0.999, 0.5719], ["N", 0.1666, 0.1698, 0.572], ["N", 0.3292, 0.4965, 0.5721], ["N", 0.5028, 0.8317, 0.5729], ["N", 0.4989, 0.33, 0.5699], ["N", 0.6645, 0.6649, 0.5685], ["N", 0.8333, 0.9977, 0.5714], ["N", 0.6633, 0.1658, 0.5711], ["N", 0.831, 0.5001, 0.5711], ["N", 0.0038, 0.838, 0.5721], ["N", 0.9894, 0.3344, 0.5713], ["Ga", 0.167, 0.6673, 0.532], ["Ga", 0.3329, 0.9999, 0.5313], ["Ga", 0.1671, 0.1679, 0.5313], ["Ga", 0.3315, 0.4994, 0.5313], ["Ga", 0.5002, 0.8326, 0.5316], ["Ga", 0.4995, 0.3321, 0.5301], ["Ga", 0.6642, 0.6669, 0.5286], ["Ga", 0.8336, 0.9998, 0.5311], ["Ga", 0.6665, 0.1661, 0.5307], ["Ga", 0.8335, 0.4972, 0.5298], ["Ga", 0.0047, 0.8379, 0.5304], ["Ga", 0.9985, 0.3334, 0.5311], ["N", 0.0, 0.5, 0.5172], ["N", 0.1667, 0.8333, 0.5172], ["N", 0.0, 0.0, 0.5172], ["N", 0.1667, 0.3333, 0.5172], ["N", 0.3333, 0.6667, 0.5172], ["N", 0.3333, 0.1667, 0.5172], ["N", 0.5, 0.5, 0.5172], ["N", 0.6667, 0.8333, 0.5172], ["N", 0.5, 0.0, 0.5172], ["N", 0.6667, 0.3333, 0.5172], ["N", 0.8333, 0.6667, 0.5172], ["N", 0.8333, 0.1667, 0.5172], ["Ga", 0.0, 0.5, 0.4764], ["Ga", 0.1667, 0.8333, 0.4764], ["Ga", 0.0, 0.0, 0.4764], ["Ga", 0.1667, 0.3333, 0.4764], ["Ga", 0.3333, 0.6667, 0.4764], ["Ga", 0.3333, 0.1667, 0.4764], ["Ga", 0.5, 0.5, 0.4764], ["Ga", 0.6667, 0.8333, 0.4764], ["Ga", 0.5, 0.0, 0.4764], ["Ga", 0.6667, 0.3333, 0.4764], ["Ga", 0.8333, 0.6667, 0.4764], ["Ga", 0.8333, 0.1667, 0.4764], ["N", 0.1667, 0.6667, 0.4631], ["N", 0.3333, 1.0, 0.4631], ["N", 0.1667, 0.1667, 0.4631], ["N", 0.3333, 0.5, 0.4631], ["N", 0.5, 0.8333, 0.4631], ["N", 0.5, 0.3333, 0.4631], ["N", 0.6667, 0.6667, 0.4631], ["N", 0.8333, 1.0, 0.4631], ["N", 0.6667, 0.1667, 0.4631], ["N", 0.8333, 0.5, 0.4631], ["N", 0.0, 0.8333, 0.4631], ["N", 1.0, 0.3333, 0.4631], ["Ga", 0.1667, 0.6667, 0.4223], ["Ga", 0.3333, 1.0, 0.4223], ["Ga", 0.1667, 0.1667, 0.4223], ["Ga", 0.3333, 0.5, 0.4223], ["Ga", 0.5, 0.8333, 0.4223], ["Ga", 0.5, 0.3333, 0.4223], ["Ga", 0.6667, 0.6667, 0.4223], ["Ga", 0.8333, 1.0, 0.4223], ["Ga", 0.6667, 0.1667, 0.4223], ["Ga", 0.8333, 0.5, 0.4223], ["Ga", 0.0, 0.8333, 0.4223], ["Ga", 1.0, 0.3333, 0.4223], ["N", 0.0, 0.5, 0.409], ["N", 0.1667, 0.8333, 0.409], ["N", 0.0, 0.0, 0.409], ["N", 0.1667, 0.3333, 0.409], ["N", 0.3333, 0.6667, 0.409], ["N", 0.3333, 0.1667, 0.409], ["N", 0.5, 0.5, 0.409], ["N", 0.6667, 0.8333, 0.409], ["N", 0.5, 0.0, 0.409], ["N", 0.6667, 0.3333, 0.409], ["N", 0.8333, 0.6667, 0.409], ["N", 0.8333, 0.1667, 0.409], ["Ga", 0.0, 0.5, 0.3682], ["Ga", 0.1667, 0.8333, 0.3682], ["Ga", 0.0, 0.0, 0.3682], ["Ga", 0.1667, 0.3333, 0.3682], ["Ga", 0.3333, 0.6667, 0.3682], ["Ga", 0.3333, 0.1667, 0.3682], ["Ga", 0.5, 0.5, 0.3682], ["Ga", 0.6667, 0.8333, 0.3682], ["Ga", 0.5, 0.0, 0.3682], ["Ga", 0.6667, 0.3333, 0.3682], ["Ga", 0.8333, 0.6667, 0.3682], ["Ga", 0.8333, 0.1667, 0.3682], ["N", 0.1667, 0.6667, 0.3548], ["N", 0.3333, 1.0, 0.3548], ["N", 0.1667, 0.1667, 0.3548], ["N", 0.3333, 0.5, 0.3548], ["N", 0.5, 0.8333, 0.3548], ["N", 0.5, 0.3333, 0.3548], ["N", 0.6667, 0.6667, 0.3548], ["N", 0.8333, 1.0, 0.3548], ["N", 0.6667, 0.1667, 0.3548], ["N", 0.8333, 0.5, 0.3548], ["N", 0.0, 0.8333, 0.3548], ["N", 1.0, 0.3333, 0.3548], ["H", 0.3333, 1.0, 0.3336], ["H", 0.1667, 0.1667, 0.3336], ["H", 0.3333, 0.5, 0.3336], ["H", 0.5, 0.8333, 0.3336], ["H", 0.6667, 0.6667, 0.3336], ["H", 0.6667, 0.1667, 0.3336], ["H", 0.8333, 0.5, 0.3336], ["H", 0.0, 0.8333, 0.3336], ["H", 1.0, 0.3333, 0.3336], ["Ga", 0.9981, 0.4983, 0.0086], ["Ga", 0.1618, 0.8282, 0.9978], ["Ga", 0.0008, 0.9954, 0.9978], ["Ga", 0.1701, 0.3435, 0.001], ["Ga", 0.3345, 0.6652, 0.9999], ["Ga", 0.3343, 0.1774, 0.9985], ["Ga", 0.5007, 0.5084, 0.9993], ["Ga", 0.6694, 0.8336, 0.0083], ["Ga", 0.5077, 0.9993, 0.9974], ["Ga", 0.6648, 0.3267, 0.997], ["Ga", 0.8302, 0.6623, 0.9974], ["Ga", 0.8384, 0.1686, 0.9979], ["N", 0.1669, 0.6669, 0.0139], ["N", 0.335, 0.0017, 0.01], ["N", 0.1638, 0.1689, 0.0125], ["N", 0.3365, 0.504, 0.0149], ["N", 0.5012, 0.8335, 0.0141], ["N", 0.5042, 0.3397, 0.0122], ["N", 0.671, 0.6675, 0.0145], ["N", 0.8377, 0.0018, 0.013], ["N", 0.6702, 0.1652, 0.0126], ["N", 0.8289, 0.4959, 0.0129], ["N", 0.9975, 0.8288, 0.0126], ["N", 0.9988, 0.3322, 0.015], ["Ga", 0.1686, 0.6691, 0.0547], ["Ga", 0.3338, 0.0007, 0.0522], ["Ga", 0.1664, 0.1666, 0.0533], ["Ga", 0.3341, 0.5005, 0.0545], ["Ga", 0.4985, 0.834, 0.0548], ["Ga", 0.5006, 0.3341, 0.053], ["Ga", 0.6672, 0.6646, 0.0549], ["Ga", 0.8366, 0.0028, 0.0543], ["Ga", 0.6672, 0.1666, 0.053], ["Ga", 0.8297, 0.4992, 0.0542], ["Ga", 0.9994, 0.8325, 0.0531], ["Ga", 0.9997, 0.3311, 0.0552], ["N", 0.0, 0.5, 0.0675], ["N", 0.1667, 0.8333, 0.0675], ["N", 0.0, 0.0, 0.0675], ["N", 0.1667, 0.3333, 0.0675], ["N", 0.3333, 0.6667, 0.0675], ["N", 0.3333, 0.1667, 0.0675], ["N", 0.5, 0.5, 0.0675], ["N", 0.6667, 0.8333, 0.0675], ["N", 0.5, 0.0, 0.0675], ["N", 0.6667, 0.3333, 0.0675], ["N", 0.8333, 0.6667, 0.0675], ["N", 0.8333, 0.1667, 0.0675], ["Ga", 0.0, 0.5, 0.1082], ["Ga", 0.1667, 0.8333, 0.1082], ["Ga", 0.0, 0.0, 0.1082], ["Ga", 0.1667, 0.3333, 0.1082], ["Ga", 0.3333, 0.6667, 0.1082], ["Ga", 0.3333, 0.1667, 0.1082], ["Ga", 0.5, 0.5, 0.1082], ["Ga", 0.6667, 0.8333, 0.1082], ["Ga", 0.5, 0.0, 0.1082], ["Ga", 0.6667, 0.3333, 0.1082], ["Ga", 0.8333, 0.6667, 0.1082], ["Ga", 0.8333, 0.1667, 0.1082], ["N", 0.1667, 0.6667, 0.1216], ["N", 0.3333, 1.0, 0.1216], ["N", 0.1667, 0.1667, 0.1216], ["N", 0.3333, 0.5, 0.1216], ["N", 0.5, 0.8333, 0.1216], ["N", 0.5, 0.3333, 0.1216], ["N", 0.6667, 0.6667, 0.1216], ["N", 0.8333, 1.0, 0.1216], ["N", 0.6667, 0.1667, 0.1216], ["N", 0.8333, 0.5, 0.1216], ["N", 0.0, 0.8333, 0.1216], ["N", 1.0, 0.3333, 0.1216], ["Ga", 0.1667, 0.6667, 0.1624], ["Ga", 0.3333, 1.0, 0.1624], ["Ga", 0.1667, 0.1667, 0.1624], ["Ga", 0.3333, 0.5, 0.1624], ["Ga", 0.5, 0.8333, 0.1624], ["Ga", 0.5, 0.3333, 0.1624], ["Ga", 0.6667, 0.6667, 0.1624], ["Ga", 0.8333, 1.0, 0.1624], ["Ga", 0.6667, 0.1667, 0.1624], ["Ga", 0.8333, 0.5, 0.1624], ["Ga", 0.0, 0.8333, 0.1624], ["Ga", 1.0, 0.3333, 0.1624], ["N", 0.0, 0.5, 0.1757], ["N", 0.1667, 0.8333, 0.1757], ["N", 0.0, 0.0, 0.1757], ["N", 0.1667, 0.3333, 0.1757], ["N", 0.3333, 0.6667, 0.1757], ["N", 0.3333, 0.1667, 0.1757], ["N", 0.5, 0.5, 0.1757], ["N", 0.6667, 0.8333, 0.1757], ["N", 0.5, 0.0, 0.1757], ["N", 0.6667, 0.3333, 0.1757], ["N", 0.8333, 0.6667, 0.1757], ["N", 0.8333, 0.1667, 0.1757], ["Ga", 0.0, 0.5, 0.2165], ["Ga", 0.1667, 0.8333, 0.2165], ["Ga", 0.0, 0.0, 0.2165], ["Ga", 0.1667, 0.3333, 0.2165], ["Ga", 0.3333, 0.6667, 0.2165], ["Ga", 0.3333, 0.1667, 0.2165], ["Ga", 0.5, 0.5, 0.2165], ["Ga", 0.6667, 0.8333, 0.2165], ["Ga", 0.5, 0.0, 0.2165], ["Ga", 0.6667, 0.3333, 0.2165], ["Ga", 0.8333, 0.6667, 0.2165], ["Ga", 0.8333, 0.1667, 0.2165], ["N", 0.1667, 0.6667, 0.2298], ["N", 0.3333, 1.0, 0.2298], ["N", 0.1667, 0.1667, 0.2298], ["N", 0.3333, 0.5, 0.2298], ["N", 0.5, 0.8333, 0.2298], ["N", 0.5, 0.3333, 0.2298], ["N", 0.6667, 0.6667, 0.2298], ["N", 0.8333, 1.0, 0.2298], ["N", 0.6667, 0.1667, 0.2298], ["N", 0.8333, 0.5, 0.2298], ["N", 0.0, 0.8333, 0.2298], ["N", 1.0, 0.3333, 0.2298], ["H", 0.3333, 1.0, 0.2511], ["H", 0.1667, 0.1667, 0.2511], ["H", 0.3333, 0.5, 0.2511], ["H", 0.5, 0.8333, 0.2511], ["H", 0.6667, 0.6667, 0.2511], ["H", 0.6667, 0.1667, 0.2511], ["H", 0.8333, 0.5, 0.2511], ["H", 0.0, 0.8333, 0.2511], ["H", 1.0, 0.3333, 0.2511], ["O", 0.1576, 0.9673, 0.9043], ["O", 0.483, 0.0726, 0.9036], ["La", 0.8886, 0.3198, 0.6524], ["O", 0.2882, 0.2785, 0.9032], ["La", 0.995, 0.6088, 0.809], ["O", 0.2081, 0.203, 0.7389], ["Nb", 0.3617, 0.3082, 0.8195], ["O", 0.1198, 0.8721, 0.7782], ["O", 0.8017, 0.6537, 0.8073], ["O", 0.77, 0.1785, 0.8752], ["O", 0.9325, 0.0909, 0.8338], ["La", 0.8034, 0.728, 0.7127], ["O", 0.0579, 0.4312, 0.809], ["O", 0.6522, 0.7599, 0.7518], ["La", 0.5781, 0.2066, 0.8639], ["Nb", 0.5547, 0.8351, 0.774], ["O", 0.493, 0.0126, 0.6232], ["La", 0.7204, 0.9563, 0.8618], ["O", 0.3907, 0.4945, 0.7285], ["La", 0.1805, 0.6717, 0.6555], ["O", 0.3937, 0.1182, 0.674], ["O", 0.3521, 0.7837, 0.7861], ["La", 0.0573, 0.2415, 0.7903], ["O", 0.267, 0.273, 0.6805], ["O", 0.0849, 0.3707, 0.9042], ["O", 0.6015, 0.5545, 0.6822], ["La", 0.7363, 0.6033, 0.6419], ["O", 0.48, 0.8517, 0.7378], ["O", 0.1683, 0.3896, 0.9647], ["La", 0.1055, 0.2075, 0.9379], ["O", 0.6909, 0.1715, 0.7304], ["La", 0.8528, 0.4062, 0.7327], ["La", 0.3094, 0.5895, 0.8158], ["La", 0.9493, 0.8975, 0.8129], ["O", 0.9817, 0.479, 0.6919], ["O", 0.3352, 0.6927, 0.9633], ["La", 0.1384, 0.3466, 0.7086], ["O", 0.489, 0.481, 0.8409], ["La", 0.5318, 0.7533, 0.9348], ["O", 0.7092, 0.871, 0.6967], ["La", 0.8113, 0.0553, 0.7319], ["O", 0.003, 0.9827, 0.9599], ["La", 0.2107, 0.7676, 0.7426], ["O", 0.6902, 0.0088, 0.7816], ["O", 0.2708, 0.5396, 0.6784], ["La", 0.1566, 0.0119, 0.6574], ["O", 0.1918, 0.6085, 0.8524], ["O", 0.8963, 0.7961, 0.6686], ["O", 0.1178, 0.3377, 0.6227], ["La", 0.3345, 0.9944, 0.8075], ["La", 0.9592, 0.788, 0.9286], ["La", 0.1407, 0.5693, 0.9356], ["O", 0.1991, 0.1304, 0.8036], ["O", 0.7059, 0.9462, 0.9095], ["La", 0.4495, 0.3444, 0.712], ["O", 0.5073, 0.3052, 0.8004], ["O", 0.3546, 0.1665, 0.8473], ["O", 0.8058, 0.6326, 0.9602], ["La", 0.9839, 0.3652, 0.8589], ["O", 0.5286, 0.9885, 0.9597], ["O", 0.1429, 0.8026, 0.9598], ["La", 0.3273, 0.4313, 0.6428], ["O", 0.8746, 0.1797, 0.9609], ["O", 0.6889, 0.5013, 0.7375], ["O", 0.1697, 0.8503, 0.6269], ["La", 0.6042, 0.5495, 0.7795], ["O", 0.1336, 0.8602, 0.8361], ["La", 0.2497, 0.8138, 0.8758], ["O", 0.9776, 0.2809, 0.7469], ["O", 0.6541, 0.3015, 0.9593], ["O", 0.3319, 0.2041, 0.9605], ["Nb", 0.1393, 0.018, 0.75], ["La", 0.8176, 0.9703, 0.6527], ["O", 0.6637, 0.3336, 0.6233], ["O", 0.4565, 0.9617, 0.8438], ["O", 0.3301, 0.6525, 0.6248], ["La", 0.4857, 0.037, 0.7087], ["O", 0.0607, 0.8957, 0.7202], ["La", 0.5559, 0.4168, 0.934], ["O", 0.6558, 0.397, 0.8932], ["Nb", 0.5168, 0.1669, 0.6419], ["O", 0.0523, 0.6691, 0.9056], ["O", 0.9747, 0.5237, 0.6246], ["O", 0.5319, 0.5009, 0.6191], ["La", 0.7114, 0.1508, 0.9279], ["O", 0.3375, 0.686, 0.9061], ["O", 0.7098, 0.7907, 0.6211], ["O", 0.3294, 0.0343, 0.7448], ["La", 0.721, 0.5827, 0.8609], ["O", 0.8442, 0.8297, 0.8606], ["O", 0.6504, 0.194, 0.6703], ["La", 0.335, 0.0164, 0.9397], ["O", 0.9329, 0.1672, 0.6863], ["O", 0.3038, 0.8076, 0.6953], ["La", 0.3363, 0.4814, 0.8829], ["O", 0.802, 0.1317, 0.6225], ["O", 0.5121, 0.5601, 0.9631], ["La", 0.4711, 0.6913, 0.7029], ["O", 0.0186, 0.0204, 0.6244], ["O", 0.3575, 0.1827, 0.6237], ["O", 0.0167, 0.5861, 0.7601], ["O", 0.5639, 0.6008, 0.902], ["O", 0.3255, 0.4141, 0.7915], ["O", 0.8489, 0.4662, 0.8439], ["La", 0.1461, 0.0997, 0.8682], ["O", 0.9659, 0.0034, 0.7656], ["O", 0.5523, 0.7194, 0.804], ["O", 0.2101, 0.3253, 0.8446]]}, "definitions": "The barrier for holes is the channel's valence edge less the insulator's, and that for electrons is the insulator's conduction edge less the channel's. By our own rule, the glass's valence edge passes over one filled level for every 20 anions, which in oxides usually puts it 0.2 to 0.7 eV under the highest, and with nitrogen can put it further. Its conduction edge passes over up to as many empty levels that are spread over fewer than ten atoms.", "run_times": ["r²SCAN and HSE06 on the channel's crystal (4 atoms): 11 s on 16 vCPUs (Intel Xeon).", "melt, quench and vibrations of the glass with PET-MAD, 6 runs (94 atoms): 1,575 to 2,378 s each on 4 vCPUs (AMD EPYC).", "r²SCAN relaxation of the glass in the DFT code, 6 runs (94 atoms): 323 to 930 s each on 16 vCPUs (Intel Xeon).", "levels of the glass in the DFT code, once with HSE06 and twice with dielectric-dependent PBE0, 6 runs (94 atoms): 277 to 584 s each on 16 vCPUs (AMD EPYC, Intel Xeon).", "melt and quench of the insulator on the channel with PET-MAD, 10 runs (276 atoms): 1,076 to 1,831 s each on 16 vCPUs (AMD EPYC).", "r²SCAN relaxation of the stack in the DFT code, 10 runs (366 atoms): 473 to 1,380 s each on 16 vCPUs (AMD EPYC, Intel Xeon)."]}